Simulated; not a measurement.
{"subject": "a clean grain boundary", "material": "Ag (fcc)", "boundary": "Σ83 (119)[1-10] symmetric tilt boundary", "method": "Plane-wave PAW DFT in our DFT code, at 0 K, without vibrations or spin–orbit coupling. The cell is a periodic bicrystal of 60 atoms, with two equivalent boundaries about 14 Å apart. r²SCAN relaxed its atoms (to 0.01 eV/Å, from a shaken start in place of the program's test for saddles) and its third vector, with the other two held at r²SCAN's bulk lattice. The boundary's energy is the bicrystal's excess over the perfect crystal, on the same k-points in the plane. The work of separation is the energy to part one boundary into two faces in the same repeat, so it has no plastic work and no larger reconstruction. The faces are as the cut leaves them, and may keep part of the boundary. r²SCAN relaxed the faces on a coarser mesh, and their energy is on the bicrystal's. The values in PBEsol and RPBE are single points on r²SCAN's structures, scaled evenly to each method's own bulk volume. The bicrystal's mesh has 112 k-points, a Gaussian smearing of 0.15 eV is extrapolated to none, and the smooth cutoff's middle is 450 eV in r²SCAN, 450 eV in PBEsol and 450 eV in RPBE. The search for lower electronic states was on for these energies.", "search": "Potentials only proposed the structures. 9,276 trials, many with annealing, varied the grains' slide and the boundary's number of atoms, in repeats of up to 2 coincidence cells. Most ran on the learned potential NEP89, and the learned potential PET-MAD ranked the best. The first two searches, which were independent, ended on the same energy. r²SCAN relaxed 3 candidates, and this is the lowest that ended soundly, or the simplest within 0.003 J/m² plus 0.7% of it. The cut is the weakest that the potential found among 37 flat and wavy ones, with the two weakest compared in r²SCAN.", "lab_check": "This sort missed its lab check, of clean boundaries in metals. The median of three of our higher-energy boundaries stood for a polycrystal. The energies were measured hot, and ours are at 0 K. Works of separation are unchecked.", "our_tests": "These are of samples from all our crystals. Of 62 boundaries searched again, about three times as long and from other seeds, 4 fell by 3 to 5% in energy and no other by over 1%. In 30, grains 1.7 times as thick changed the energy by 1.3% on average (at most 6.5%), and the excess volume by 0.03 Å (10% of its mean). Relaxing 13 again, with no symmetry and the program's own tolerances and test for saddles, left 12 within 0.5%, while one grain of the other transformed. On six, VASP's r²SCAN was within 3% of our DFT code's in the work of separation, and in the energy within 4%, or 0.003 J/m² for a twin of 0.02.", "doubts": ["Some of these results are doubtful; see the notes after them."], "geometry": {"relation": "The upper grain is the lower one turned by 180° about the boundary's normal.", "disorientation_deg": 17.9, "lower_grain's_directions": {"x": "[1-10]", "y": "[99-2]"}, "r²SCAN_lattice_constants_A": [4.105, 4.105, 4.105], "in_series": ["symmetric tilt about [1-10], at 17.9° (the tilt angle, which is 0° on (001))"]}, "boundary_energy_J_m2": {"r²SCAN": 0.424, "PBEsol": 0.509, "RPBE": 0.336}, "work_of_separation_J_m2": {"r²SCAN": 1.82, "PBEsol": 2.0, "RPBE": 1.09}, "agreement": "The methods agree on the sign of the boundary's energy, and span 41% of r²SCAN's value. The methods agree on the sign of the work of separation, and span 50% of r²SCAN's value.", "r²SCAN_plain_faces": {"about": "r²SCAN relaxed the perfect crystal's slab, 14 Å thick or more and in its smallest repeat, at the flat cut on this plane that the potential found weakest. Where the grains' planes differ, it's the mean of their two slabs. The work to those faces is the work of that cleaving less the boundary's energy.", "work_of_cleaving_the_perfect_crystal_J_m2": 2.1, "work_of_separation_to_those_faces_J_m2": 1.67}, "r²SCAN_form": {"about": "A bond joins atoms within 3.5 Å. An atom is disturbed if its nearest shells, of twelve or more atoms, lie, as a root mean square, over a tenth of the shortest bond from their places in either grain. A hole's radius is the distance from its middle to the nearest nucleus. Counts are for one boundary.", "excess_volume_A3_per_A2": 0.24, "repeat_in_coincidence_cells": 1, "repeat's_area_A2": 38.4, "the_boundary's_plane_is": "a mirror", "disturbed_atoms_per_nm2": 52.1, "net_bonds_missing_per_nm2": 5.2, "bonds_cut_in_separation_per_nm2": 46.9, "shortest_distances_A": {"bicrystal": {"Ag–Ag": 2.76}, "bulk": {"Ag–Ag": 2.9}}, "roomiest_hole's_radius_A": {"bicrystal": 2.21, "bulk": 2.05}}, "r²SCAN_sites": {"about": "The 12 most disturbed of the boundary's unlike sites, and then the bulk's.", "columns": ["element", "height_over_the_boundary_A", "in_each_repeat", "bonds", "shortest_bond_A", "mean_bond_A", "voronoi_volume_A3", "bader_charge_e"], "rows": [["Ag", 2.19, 2, 12, 2.84, 2.97, 18.6, 0.01], ["Ag", 0.0, 1, 11, 2.79, 2.88, 17.4, -0.01], ["Ag", 0.0, 1, 13, 2.9, 3.06, 19.6, 0.04], ["Ag", 1.4, 2, 11, 2.77, 2.88, 17.4, -0.01], ["Ag", 3.0, 2, 12, 2.77, 2.92, 17.3, -0.02], ["Ag", 0.0, 1, 13, 2.8, 2.96, 17.0, -0.01], ["Ag", 2.29, 2, 12, 2.79, 2.91, 17.4, 0.0], ["Ag", 0.0, 1, 13, 2.9, 2.96, 17.5, 0.0], ["Ag", 4.92, 2, 11, 2.76, 2.86, 17.4, 0.0], ["Ag", 4.55, 2, 11, 2.76, 2.87, 17.5, 0.0], ["Ag", 1.77, 2, 11, 2.8, 2.88, 17.3, 0.0], ["Ag", 3.33, 2, 13, 2.9, 2.99, 18.0, 0.01], ["Ag", "bulk", null, 12, 2.9, 2.9, 17.3, 0.0]]}, "r²SCAN_other_forms": [{"repeat_in_coincidence_cells": 1, "boundary_energy_J_m2": 0.425, "excess_volume_A3_per_A2": 0.29}, {"repeat_in_coincidence_cells": 1, "boundary_energy_J_m2": 0.434, "excess_volume_A3_per_A2": 0.18}], "r²SCAN_structure": {"about": "The relaxed bicrystal, in Cartesian Å. One boundary lies at z = 13.76, and the other at about 0.", "cell": [[2.903, 0.0, 0.0], [1.451, 13.222, 0.0], [0.0, 0.0, 27.512]], "atoms": ["Ag 0.73 2.19 0.00", "Ag 2.18 7.73 0.00", "Ag 2.18 4.82 0.00", "Ag 2.18 12.01 0.00", "Ag 3.63 10.01 1.40", "Ag 2.18 0.40 1.77", "Ag 0.73 5.91 2.19", "Ag 2.18 3.23 2.29", "Ag 2.18 8.28 3.00", "Ag 2.18 11.63 3.33", "Ag 0.73 1.31 4.05", "Ag 0.73 4.09 4.55", "Ag 3.63 6.83 4.92", "Ag 3.63 9.80 5.06", "Ag 3.63 12.68 5.69", "Ag 2.18 2.32 6.37", "Ag 2.18 5.13 6.77", "Ag 2.18 8.09 6.98", "Ag 2.18 10.91 7.39", "Ag 0.73 0.54 8.07", "Ag 0.73 3.43 8.70", "Ag 0.73 6.40 8.84", "Ag 3.63 9.13 9.21", "Ag 3.63 11.91 9.71", "Ag 2.18 1.59 10.42", "Ag 2.18 4.94 10.76", "Ag 2.18 9.99 11.47", "Ag 3.63 7.31 11.57", "Ag 2.18 12.82 11.98", "Ag 0.73 3.21 12.36", "Ag 2.18 5.50 13.76", "Ag 2.18 8.40 13.76", "Ag 3.63 11.03 13.76", "Ag 2.18 1.22 13.76", "Ag 0.73 3.21 15.15", "Ag 2.18 12.82 15.53", "Ag 3.63 7.31 15.94", "Ag 2.18 9.99 16.05", "Ag 2.18 4.94 16.75", "Ag 2.18 1.59 17.09", "Ag 3.63 11.91 17.80", "Ag 3.63 9.13 18.30", "Ag 0.73 6.40 18.67", "Ag 0.73 3.43 18.81", "Ag 0.73 0.54 19.44", "Ag 2.18 10.91 20.12", "Ag 2.18 8.09 20.53", "Ag 2.18 5.13 20.74", "Ag 2.18 2.32 21.15", "Ag 3.63 12.68 21.83", "Ag 3.63 9.80 22.46", "Ag 3.63 6.83 22.60", "Ag 0.73 4.09 22.97", "Ag 0.73 1.31 23.47", "Ag 2.18 11.63 24.18", "Ag 2.18 8.28 24.51", "Ag 2.18 3.23 25.22", "Ag 0.73 5.91 25.33", "Ag 2.18 0.40 25.74", "Ag 3.63 10.01 26.11"]}, "notes_on_the_results": {"doubts": ["Few or none of the search's random starts led straight to this form, so a lower one may well exist.", "The grains are distorted even in their middles (an atom's neighbours lie up to 0.14 Å from their places), so the two boundaries interact. ", "Its other forms may differ from it only in their grains' thickness."]}, "run_times": ["search for the boundary's low forms, on the learned potential NEP89 (in LAMMPS) and the learned potential PET-MAD, 4 runs: 759 to 995 s each on 16 vCPUs (AMD EPYC).", "r²SCAN relaxation of the bulk, in our DFT code (1 atoms): 17 s on 16 vCPUs (AMD EPYC).", "r²SCAN relaxation of one form of the boundary, with single points of it and of the perfect crystal, in our DFT code, 3 runs (60 to 62 atoms): 193 to 707 s each on 16 vCPUs (AMD EPYC, Intel Xeon).", "r²SCAN single points of the bicrystal and the perfect crystal, in our DFT code, 3 runs (30 to 62 atoms): 1,013 to 4,034 s each on 16 vCPUs (AMD EPYC, Intel Xeon).", "search for the weakest cut, on the learned potential PET-MAD (60 atoms): 38 s on 16 vCPUs (AMD EPYC).", "r²SCAN relaxation and single point of the cleaved cell, in our DFT code, 3 runs (32 to 60 atoms): 641 to 1,224 s each on 16 vCPUs (AMD EPYC, Intel Xeon).", "PBEsol relaxation of the bulk, in our DFT code (1 atoms): 20 s on 16 vCPUs (AMD EPYC).", "PBEsol single points of the bicrystal and the perfect crystal, in our DFT code (31 atoms): 958 s on 16 vCPUs (Intel Xeon).", "PBEsol single point of the cleaved cell, in our DFT code (60 atoms): 362 s on 16 vCPUs (AMD EPYC).", "RPBE relaxation of the bulk, in our DFT code (1 atoms): 13 s on 16 vCPUs (AMD EPYC).", "RPBE single points of the bicrystal and the perfect crystal, in our DFT code (31 atoms): 616 s on 16 vCPUs (AMD EPYC).", "RPBE single point of the cleaved cell, in our DFT code (60 atoms): 801 s on 16 vCPUs (Intel Xeon).", "search for the perfect crystal's weakest flat cut, on the learned potential PET-MAD (32 atoms): 25 s on 8 vCPUs (Intel Xeon)."]}